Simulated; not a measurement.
{"formula": "Ni2TaGa", "space_group": "Fm-3m", "property": "electron–phonon coupling and superconductivity", "method": {"name": "An attempt at harmonic phonons and their coupling to the electrons by linear response in r²SCAN, without spin–orbit coupling", "program": "dft", "known_error": "In our tests, several metals that have been made had an imaginary phonon in PBEsol, and of the 48 that didn't, three had one in r²SCAN."}, "notes": ["The remaining notes are on the crystal's structure and ground state.", "A real form can lie above another if it is made at high pressure or temperature. DFT can also misrank two forms, as r²SCAN puts rutile above anatase, and hcp Co above bcc."], "structure": {"cell": {"a": 5.922}, "sites": [["Ni", "8c", 0.25, 0.25, 0.25], ["Ta", "4a", 0, 0, 0], ["Ga", "4b", 0.5, 0.5, 0.5]], "relaxed_in": "r²SCAN", "starting_structure": "a measured one from the Crystallography Open Database"}, "values": {"electron_phonon_coupling_lambda": null, "superconducting_temperature_K": null}, "ground_state": {"method": "r²SCAN", "program": "dft", "energy_above_hull_meV_per_atom": 37, "magnetic_order": "none"}, "notes_on_the_results": {"notes": ["No value is given. In r²SCAN it has an imaginary harmonic phonon, of 0.7i meV at q = (0.67, 0.67, 0) in the reciprocal axes of the cell that is given, which is small enough to be an error of the meshes or the functional. In that phonon, Ni has 77% of the atoms' mean square displacement, Ga 12% and Ta 11%. Of the mean square motion between Ni and its nearest neighbours (Ta and Ga), 7% is along the bonds and the rest across them. There were 2 runs, in which the phonons' mesh, the k-points and the Fermi surface's mesh stood for supercells of the following widths. At 13, 38 and 101 Å, a calculated phonon was imaginary, at 0.5i meV. At 13, 50 and 101 Å, a calculated phonon was imaginary, at 0.7i meV. Spin–orbit coupling is left out, which may matter with Ta.", "The remaining notes are on the crystal's structure and ground state.", "The crystal lies 37 meV per atom above another structure of this formula, one from Alexandria in space group P6_3/mmc."]}, "run_times": {"this_property": ["r²SCAN single point (4 atoms, 6×6×6 k-mesh): 4 s on 4 vCPUs (Intel Xeon 6975P-C).", "r²SCAN relaxation, 2 runs (4 atoms): 4 s (9×9×9 k-mesh, 4 steps) and 10 s (16×16×16 k-mesh, 3 steps) on 4 vCPUs.", "r²SCAN DFPT electron–phonon coupling with its ground state, Boltzmann resistivity and Eliashberg equations, stopped early after an imaginary phonon, 2 runs (4 atoms, 3×3×3 q-mesh): 11 min (12×12×12 k-mesh) and 11 min (9×9×9 k-mesh) on 16 vCPUs (AMD EPYC).", "Together these used 5.9 vCPU-hours."]}}